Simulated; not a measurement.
{"formula": "Na2AcPuTe4", "space_group": "P2/m", "property": "electric field gradients and quadrupole couplings", "method": {"name": "r²SCAN+rVV10", "program": "dft", "known_error": "In our tests on 74 crystals, none a known magnet or with a U, 83 quadrupole couplings lay typically 10% from the measured ones, but small ones can be far off, and in four salts with nearly degenerate d orbitals Fe's Mössbauer splittings were mostly 1.6 to 3 times too large."}, "notes": ["The gradients are for atoms at rest. Vzz is the tensor's principal value of largest size. A coupling is the size of eQVzz/h, for the isotope's tabulated quadrupole moment Q (Stone, IAEA, INDC(NDS)-0833, 2021). A site's number counts its element's sites in the structure's order.", "Spin–orbit coupling is left out, which can move the gradients at and beside Pu and Te. In our tests it moved some heavy elements' by next to nothing, and Bi's in Bi₂Se₃ by over half.", "We haven't compared a gradient at Ac with measurement, so the known error doesn't cover it.", "The gradients are those of the magnetic state, whose order, uneven filling of the orbitals or slight distortion can give a site a gradient or an asymmetry that the structure's symmetry forbids. Where it makes a site's atoms differ, the largest is given. An NQR line leaves out the hyperfine field of that order, which would split it.", "The remaining notes are on the crystal's structure and ground state.", "A partly filled 5f shell has several states in r²SCAN, and a calculation can end in one that is up to 0.1 eV per atom above the lowest, with another gap and another ranking of the magnetic orders.", "r²SCAN+rVV10 can choose the wrong magnetic order, or give one to a crystal that really has none."], "caution": "Some of these results are doubtful; see the notes after them.", "values": {"sites": {"Na1": {"Vzz_1e21_V_per_m2": -0.042, "asymmetry": 0.59, "Vzz_axis": "at 51° to its shortest bond (to Te)", "isotope": "23Na", "quadrupole_coupling_size_MHz": 0.106, "highest_NQR_line_MHz": 0.056}, "Na2": {"Vzz_1e21_V_per_m2": 0.043, "asymmetry": 0.84, "Vzz_axis": "at 65° to its shortest bond (to Te)", "isotope": "23Na", "quadrupole_coupling_size_MHz": 0.107, "highest_NQR_line_MHz": 0.06}, "Ac": {"Vzz_1e21_V_per_m2": 5.01, "asymmetry": 0.5}, "Pu": {"Vzz_1e21_V_per_m2": null}, "Te1": {"Vzz_1e21_V_per_m2": 5.53, "asymmetry": 0.21}, "Te2": {"Vzz_1e21_V_per_m2": -3.88, "asymmetry": 0.43}}}, "structure": {"cell": {"a": 7.871, "b": 4.656, "c": 8.005, "beta": 110.04}, "sites": [["Na", "1a", 0, 0, 0], ["Na", "1f", 0, 0.5, 0.5], ["Ac", "1e", 0.5, 0.5, 0], ["Pu", "1g", 0.5, 0, 0.5], ["Te", "2m", 0.2497, 0, 0.7377], ["Te", "2n", 0.2582, 0.5, 0.2649]], "relaxed_in": "r²SCAN+rVV10", "starting_structure": "a calculated one from the Alexandria database"}, "ground_state": {"method": "r²SCAN+rVV10", "program": "dft", "energy_above_hull_meV_per_atom": 8, "magnetic_order": "ferromagnetic", "kind_of_order_is_decided_in_this_method": false}, "notes_on_the_results": {"notes": ["In 10²¹ V/m², Vzz comes out as +9.59 (asymmetry 0.39) at Pu. That isn't given as a value, since the f shell may be partly filled, and this calculation can't be relied on for which of its orbitals are filled.", "Where the asymmetry is near 1, Vzz's sign and axis say little.", "The remaining notes are on the crystal's structure and ground state.", "The ground state's moments on plutonium are the spins alone, without the orbital moments that spin–orbit coupling brings. The real moments on plutonium, and their order, may be quite different, or they may vanish.", "The magnetic order is undecided, since the lowest states are too close to rank with confidence.", "The gap depends on the order: in r²SCAN+rVV10 and on the same k-points, another state, with opposed spins and no net moment, has a gap that is 0.37 eV wider.", "In r²SCAN+rVV10, a gap as narrow as this crystal's is often half the real one, or less."]}, "run_times": {"this_property": ["r²SCAN+rVV10 single point with electric field gradients (8 atoms, 128 k-points, spin-polarised): 93 s on 16 vCPUs (Intel Xeon)."]}}